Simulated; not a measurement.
{"material": "I4₁/amd Sn(100) on Pm-3m NiAl(110)", "family": "joints between two conductors", "design": {"substrate": "NiAl", "film": "Sn", "fit": 1}, "method": "One abrupt interface between two stoichiometric slabs in vacuum, at 0 K, with the film strained to the substrate. Each crystal was relaxed beforehand in r²SCAN+rVV10 in VASP. The learned potential PET-MAD ranked its faces and endings, and with D3 chose the arrangement, and but for a ferromagnet set the film's thinning and inner displacements and each slab's far face, which DFT holds as they are. r²SCAN+rVV10 in our DFT code (PAW, 480 eV, dipole correction) relaxed up to 6 Å on each side of the interface, and the same atoms of each slab alone, for up to three pairs of endings. The values are those of the pair with the highest work of separation less what its two cuts cost in the potential.", "check_against_measurements": {"summary": "The works were compared with published values for 30 pairs. The 6 pairs of solid elements, whose values rest on estimated surface energies, were 0.27 J/m² off (root mean square), but the 24 of a metal on a carbide, nitride or boride, mostly measured as liquid drops and then raised by 28% (the median by which the solid metals' calculated surface energies exceed their liquids' measured surface tensions), were 1.3 J/m² too high on average, and their differences hardly beat predicting none (1.15 against 1.26 J/m²). The work functions of 41 faces, nearly all of elements, were 0.31 eV off, and 0.11 eV too low on average. Works between other compounds, and the distance, are unchecked. About a fifth of the library was added after this comparison: most of its magnets, ordered alloys and semimetals, every crystal of over 24 atoms, and those with Pr, Nd or a noble gas.", "properties": {"work of separation": {"bar": "missed, with an error in a change of 1.18 J/m², against a bar of 0.45 and 1.44 for predicting no change", "least_change_taken_as_resolved": "1.45 J/m²"}, "contact potential": {"bar": "missed, with an error in a change of 0.41 eV, against a bar of 0.30 and 0.82 for predicting no change", "least_change_taken_as_resolved": "0.45 eV"}}}, "warnings": ["Nothing tests whether the two crystals would react, or whether this interface could be grown. Other faces, endings or oxygen contents can give very different values."], "substrate": {"formula": "NiAl", "space_group": "Pm-3m", "lattice_lengths_A": [2.857, 2.857, 2.857], "face": "(110)", "cells_in_the_ending": 1, "outer_planes_before_relaxing": "NiAl, NiAl at 2.0 Å", "bare_work_function_eV": 4.89}, "film": {"formula": "Sn", "space_group": "I4_1/amd", "lattice_lengths_A": [5.836, 5.836, 3.185], "face": "(100)", "cells_in_the_ending": 1, "outer_planes_before_relaxing": "Sn₂, Sn₂ at 2.9 Å", "bare_work_function_eV": 4.21}, "fit": "5 cells of Sn(100) on 8 of NiAl(110), with [010] along [001], in 92.4 Å² and 136 atoms; the film is strained by +1.5% and −2.1% in the plane and +0.6% along its normal", "values": {"work_of_separation_J_per_m2": 1.57, "shortest_distance_across_A": 2.55, "contact_potential_eV": -0.68}, "standard_errors": {}, "definitions": {"work_of_separation_J_per_m2": "The energy to part the interface into two relaxed slabs, with the film still strained.", "shortest_distance_across_A": "The shortest distance between an atom of the substrate and one of the film.", "contact_potential_eV": "The film's work function less the substrate's, on the bare faces that join."}, "search": ["the learned potential PET-MAD, with D3's dispersion, relaxed 32 placings, and has a work of separation of 1.77 J/m² for this one", "NiAl ends, before relaxing and in one cell of its face, in NiAl, NiAl at 2.0 Å", "Sn ends, before relaxing and in one cell of its face, in Sn₂, Sn₂ at 2.9 Å"], "other_endings": [], "bonding": "shortest distance across 2.55 Å (Sn–Ni, the film's atom first); contacts within 1.17 times their covalent radii and 0.7 Å of both atoms' shortest: Sn–Ni 8.7 per nm² at 2.55–2.80 Å, Sn–Al 8.7 per nm² at 2.94–3.00 Å", "structure": {"cell_A": [[5.714, 0.0, 0.0], [0.0, 16.163, 0.0], [0.0, 0.0, 34.56]], "symbols": "Ni Al Ni Al Ni Al Ni Al Ni Al Ni Al Ni Al Ni Al Ni Al Ni Al Ni Al Ni Al Ni Al Ni Al Ni Al Ni Al Ni Al Ni Al Ni Al Ni Al Ni Al Ni Al Ni Al Ni Al Ni Al Ni Al Ni Al Ni Al Ni Al Ni Al Ni Al Ni Al Ni Al Ni Al Ni Al Ni Al Ni Al Ni Al Ni Al Ni Al Ni Al Ni Al Ni Al Ni Al Ni Al Ni Al Ni Al Ni Al Sn Sn Sn Sn Sn Sn Sn Sn Sn Sn Sn Sn Sn Sn Sn Sn Sn Sn Sn Sn Sn Sn Sn Sn Sn Sn Sn Sn Sn Sn Sn Sn Sn Sn Sn Sn Sn Sn Sn Sn", "substrate_atoms": 96, "positions_from_the_learned_potential_A": [[0.0, 2.02, 6.65], [1.43, 0.0, 6.51], [5.71, 16.16, 8.62], [1.43, 2.02, 8.57], [0.0, 2.02, 10.59], [1.43, 16.16, 10.6], [5.71, 16.16, 12.62], [1.42, 2.02, 12.61], [0.0, 2.03, 14.64], [1.4, 0.01, 14.63], [0.0, 16.16, 16.7], [1.46, 2.04, 16.63], [0.0, 6.06, 6.65], [1.43, 4.04, 6.51], [5.71, 4.04, 8.62], [1.43, 6.06, 8.57], [0.0, 6.06, 10.59], [1.43, 4.04, 10.6], [0.0, 4.05, 12.61], [1.43, 6.07, 12.61], [5.71, 6.1, 14.62], [1.41, 4.05, 14.61], [5.71, 4.06, 16.64], [1.43, 6.07, 16.64], [0.0, 10.1, 6.65], [1.43, 8.09, 6.51], [5.71, 8.08, 8.62], [1.43, 10.1, 8.57], [0.0, 10.1, 10.59], [1.43, 8.08, 10.6], [0.0, 8.09, 12.61], [1.44, 10.11, 12.61], [0.0, 10.1, 14.6], [1.45, 8.08, 14.61], [5.71, 8.1, 16.51], [1.4, 10.1, 16.63], [0.0, 14.14, 6.65], [1.43, 12.13, 6.51], [5.71, 12.12, 8.62], [1.43, 14.14, 8.57], [0.0, 14.14, 10.59], [1.43, 12.12, 10.6], [0.0, 12.12, 12.61], [1.43, 14.15, 12.6], [0.0, 14.11, 14.61], [1.45, 12.13, 14.63], [5.71, 12.12, 16.55], [1.43, 14.15, 16.62], [2.86, 2.02, 6.65], [4.29, 0.0, 6.51], [2.86, 16.16, 8.62], [4.28, 2.02, 8.57], [2.86, 2.02, 10.59], [4.29, 16.16, 10.6], [2.86, 0.01, 12.62], [4.29, 2.02, 12.61], [2.86, 2.03, 14.6], [4.31, 0.01, 14.63], [2.86, 0.02, 16.54], [4.26, 2.03, 16.63], [2.86, 6.06, 6.65], [4.29, 4.04, 6.51], [2.86, 4.04, 8.62], [4.28, 6.06, 8.57], [2.86, 6.06, 10.59], [4.29, 4.04, 10.6], [2.86, 4.03, 12.61], [4.29, 6.06, 12.6], [2.86, 6.04, 14.61], [4.31, 4.05, 14.61], [2.86, 4.04, 16.51], [4.29, 6.07, 16.65], [2.86, 10.1, 6.65], [4.29, 8.09, 6.51], [2.86, 8.08, 8.62], [4.28, 10.1, 8.57], [2.86, 10.1, 10.59], [4.29, 8.08, 10.6], [2.86, 8.08, 12.61], [4.28, 10.11, 12.61], [2.86, 10.11, 14.64], [4.26, 8.08, 14.61], [2.86, 8.08, 16.65], [4.31, 10.1, 16.63], [2.86, 14.14, 6.65], [4.29, 12.13, 6.51], [2.86, 12.12, 8.62], [4.28, 14.14, 8.57], [2.86, 14.14, 10.59], [4.29, 12.12, 10.6], [2.86, 12.13, 12.61], [4.29, 14.14, 12.6], [2.86, 14.18, 14.61], [4.26, 12.13, 14.63], [2.86, 12.14, 16.69], [4.29, 14.15, 16.62], [5.7, 5.41, 28.05], [2.85, 3.5, 28.05], [2.85, 3.87, 25.09], [5.7, 5.0, 25.09], [5.7, 5.49, 22.16], [2.85, 3.4, 22.13], [2.82, 3.78, 19.04], [5.68, 5.07, 19.15], [5.7, 8.64, 28.05], [2.85, 6.73, 28.05], [2.85, 7.1, 25.09], [5.7, 8.23, 25.09], [5.7, 8.71, 22.13], [2.84, 6.62, 22.16], [2.81, 7.03, 19.16], [5.66, 8.31, 19.04], [5.7, 11.88, 28.05], [2.85, 9.96, 28.05], [2.85, 10.33, 25.09], [5.7, 11.46, 25.09], [5.7, 11.94, 22.13], [2.84, 9.86, 22.18], [2.84, 10.23, 19.17], [5.7, 11.57, 19.05], [5.7, 15.11, 28.05], [2.85, 13.2, 28.05], [2.85, 13.57, 25.09], [5.7, 14.69, 25.09], [5.7, 15.19, 22.15], [2.84, 13.09, 22.15], [2.86, 13.43, 19.12], [5.71, 14.84, 19.12], [5.7, 2.18, 28.05], [2.85, 0.26, 28.05], [2.85, 0.64, 25.09], [5.7, 1.76, 25.09], [5.71, 2.26, 22.17], [2.84, 0.17, 22.13], [2.85, 0.53, 19.05], [5.7, 1.86, 19.17]], "relaxed_positions_A": [[0.0, 2.02, 6.65], [1.43, 0.0, 6.51], [5.71, 16.16, 8.62], [1.43, 2.02, 8.57], [0.0, 2.02, 10.59], [1.43, 16.16, 10.6], [5.71, 16.15, 12.62], [1.42, 2.02, 12.62], [-0.0, 2.03, 14.67], [1.4, 0.0, 14.65], [-0.0, 16.16, 16.72], [1.45, 2.03, 16.67], [0.0, 6.06, 6.65], [1.43, 4.04, 6.51], [5.71, 4.04, 8.62], [1.43, 6.06, 8.57], [0.0, 6.06, 10.59], [1.43, 4.04, 10.6], [-0.0, 4.06, 12.62], [1.43, 6.06, 12.62], [5.71, 6.1, 14.65], [1.4, 4.05, 14.64], [5.71, 4.05, 16.68], [1.43, 6.07, 16.68], [0.0, 10.1, 6.65], [1.43, 8.09, 6.51], [5.71, 8.08, 8.62], [1.43, 10.1, 8.57], [0.0, 10.1, 10.59], [1.43, 8.08, 10.6], [-0.0, 8.09, 12.63], [1.44, 10.1, 12.62], [-0.0, 10.1, 14.63], [1.45, 8.08, 14.64], [5.71, 8.1, 16.53], [1.4, 10.1, 16.67], [0.0, 14.14, 6.65], [1.43, 12.13, 6.51], [5.71, 12.12, 8.62], [1.43, 14.14, 8.57], [0.0, 14.14, 10.59], [1.43, 12.12, 10.6], [-0.0, 12.11, 12.63], [1.43, 14.14, 12.62], [-0.0, 14.11, 14.65], [1.45, 12.12, 14.65], [5.71, 12.12, 16.56], [1.43, 14.15, 16.66], [2.86, 2.02, 6.65], [4.29, 0.0, 6.51], [2.86, 16.16, 8.62], [4.28, 2.02, 8.57], [2.86, 2.02, 10.59], [4.29, 16.16, 10.6], [2.86, 0.01, 12.63], [4.29, 2.02, 12.62], [2.86, 2.02, 14.63], [4.31, 0.0, 14.65], [2.86, 0.01, 16.56], [4.26, 2.03, 16.67], [2.86, 6.06, 6.65], [4.29, 4.04, 6.51], [2.86, 4.04, 8.62], [4.28, 6.06, 8.57], [2.86, 6.06, 10.59], [4.29, 4.04, 10.6], [2.86, 4.03, 12.63], [4.29, 6.06, 12.62], [2.86, 6.03, 14.65], [4.31, 4.05, 14.64], [2.86, 4.03, 16.54], [4.29, 6.07, 16.68], [2.86, 10.1, 6.65], [4.29, 8.09, 6.51], [2.86, 8.08, 8.62], [4.28, 10.1, 8.57], [2.86, 10.1, 10.59], [4.29, 8.08, 10.6], [2.86, 8.07, 12.62], [4.28, 10.1, 12.62], [2.86, 10.11, 14.67], [4.26, 8.08, 14.64], [2.86, 8.08, 16.69], [4.31, 10.1, 16.67], [2.86, 14.14, 6.65], [4.29, 12.13, 6.51], [2.86, 12.12, 8.62], [4.28, 14.14, 8.57], [2.86, 14.14, 10.59], [4.29, 12.12, 10.6], [2.86, 12.14, 12.62], [4.29, 14.14, 12.62], [2.86, 14.19, 14.65], [4.26, 12.12, 14.65], [2.86, 12.14, 16.71], [4.28, 14.15, 16.66], [5.7, 5.41, 28.09], [2.85, 3.5, 28.09], [2.84, 3.87, 25.14], [5.7, 4.99, 25.13], [5.7, 5.47, 22.19], [2.84, 3.42, 22.15], [2.83, 3.76, 19.08], [5.69, 5.1, 19.22], [5.7, 8.64, 28.09], [2.85, 6.73, 28.09], [2.84, 7.1, 25.14], [5.7, 8.23, 25.13], [5.7, 8.69, 22.14], [2.84, 6.64, 22.19], [2.83, 7.0, 19.22], [5.68, 8.34, 19.08], [5.7, 11.88, 28.09], [2.85, 9.96, 28.09], [2.84, 10.33, 25.14], [5.7, 11.46, 25.13], [5.7, 11.91, 22.15], [2.84, 9.88, 22.21], [2.85, 10.2, 19.23], [5.7, 11.58, 19.08], [5.7, 15.11, 28.09], [2.85, 13.19, 28.09], [2.84, 13.56, 25.14], [5.7, 14.69, 25.13], [5.7, 15.16, 22.18], [2.84, 13.11, 22.18], [2.85, 13.41, 19.19], [5.71, 14.85, 19.19], [5.7, 2.18, 28.09], [2.85, 0.26, 28.09], [2.84, 0.63, 25.14], [5.7, 1.76, 25.13], [5.7, 2.23, 22.2], [2.84, 0.2, 22.15], [2.85, 0.52, 19.07], [5.7, 1.9, 19.23]], "largest_force_eV_per_A": 0.02}, "run_times": ["structure search with the learned potential PET-MAD and D3 (136 atoms): 89 s on 16 vCPUs (Intel Xeon).", "r²SCAN+rVV10 relaxation of a slab in our DFT code, 3 runs (40 to 136 atoms): 55 to 358 s each on 16 vCPUs (AMD EPYC).", "r²SCAN+rVV10 single point of a slab in our DFT code, 3 runs (40 to 136 atoms): 32 to 270 s each on 16 vCPUs (AMD EPYC, Intel Xeon)."]}